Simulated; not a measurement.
{"formula": "Ba2CuAuAs2", "space_group": "P-6m2", "property": "band gap", "method": {"name": "HSE06, without phonons or spin–orbit coupling, but for the values that name the coupling", "program": "dft", "known_error": "In our tests HSE06 closed several narrow gaps, of up to 0.3 eV, and an optical one of 0.75 eV. A zero can also be false where the real crystal has a lower symmetry."}, "structure": {"cell": {"a": 4.453, "c": 9.09}, "sites": [["Ba", "2g", 0, 0, 0.2472], ["Cu", "1c", "1/3", "2/3", 0], ["Au", "1f", "2/3", "1/3", 0.5], ["As", "1d", "1/3", "2/3", 0.5], ["As", "1e", "2/3", "1/3", 0]], "relaxed_in": "r²SCAN+rVV10", "starting_structure": "a calculated one from the Open Quantum Materials Database"}, "values": {"band_gap_eV": 0.0, "band_gap_with_spin_orbit_eV": 0.0}, "ground_state": {"method": "r²SCAN+rVV10", "program": "dft", "energy_above_hull_meV_per_atom": 16, "band_gap_eV": 0.0, "band_gap_with_spin_orbit_eV": 0.0, "magnetic_order": "none"}, "notes_on_the_results": {"notes": ["The bands touch, cross or nearly do, so any gap is under 0.05 eV.", "The band edges aren't followed once the gap has closed, so how far the bands overlap or have crossed is unknown.", "When HSE06 is made self-consistent with spin–orbit coupling, any gap is still under 0.05 eV."]}, "run_times": {"this_property": ["HSE06 single point with band energies (6 atoms, 108 k-points, bands at 4 k-points): 24 s on 16 vCPUs (AMD EPYC).", "HSE06+SOC single point with band energies, 2 runs (6 atoms, 108 k-points): 1.9 min (bands at 1 k-point) and 4.7 min (bands at 5 k-points) on 16 vCPUs (AMD EPYC).", "Together these used 1.9 vCPU-hours."]}}